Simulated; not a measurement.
{"formula": "Au8In2Sb", "space_group": "C2/m", "property": "Bader charges", "method": {"name": "r²SCAN, with Bader's analysis of the density", "program": "our DFT code", "known_error": "In our tests on over 100 crystals, our DFT code's and VASP's mean charges of an element differed by 0.01 e in the median, and by about 0.3 e at most, in perchlorates, where our DFT code's match a calculation with all the electrons."}, "notes": ["A Bader charge is not an oxidation state: in a salt it's usually smaller, and in an alloy it also counts how the atoms share the space.", "Our own script averages the atoms' charges, and gives any maximum of the density on a bond between two like atoms of a non-metal or metalloid to those atoms.", "Electrons between the atoms, as in an electride, count as an atom's unless the density has a maximum there.", "The values leave out spin–orbit coupling."], "values": {"mean_charges_e": {"Au": -0.29, "In": 0.89, "Sb": 0.57}, "mean_basin_volumes_Å3": {"Au": 20.9, "In": 16.9, "Sb": 21.3}}, "structure": {"cell": {"a": 6.947, "b": 12.976, "c": 5.38, "beta": 113.41}, "sites": [["Au", "4g", 0, 0.2272, 0], ["Au", "4i", 0.4347, 0, 0.224], ["Au", "8j", 0.2051, 0.1167, 0.7128], ["In", "4h", 0, 0.3051, 0.5], ["Sb", "2a", 0, 0, 0]], "relaxed_in": "r²SCAN", "starting_structure": "a calculated one from the Alexandria database"}, "ground_state": {"method": "r²SCAN", "program": "our DFT code", "energy_above_hull_meV_per_atom": 78, "magnetic_order": "none"}, "run_times": {"this_property": ["Our DFT code, r²SCAN single point with Bader charges (11 atoms, 441 k-points): 10 s on 16 vCPUs (AMD EPYC)."]}}